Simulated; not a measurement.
{"formula": "Y2Ga8Al", "space_group": "P4/mmm", "property": "relaxed structure and formation energy", "method": {"name": "r²SCAN", "program": "dft", "known_error": "On alloys and other crystals with few anions or none in our tests, it missed measured formation enthalpies by 0.05 eV per atom and volumes by 1.5% on average. Its competing phases and elements may have used any of our builds. Put on one zero, their energies agreed within 0.13 meV per atom in nine of ten, but about one magnetic run in fifty ended in another state."}, "notes": ["A learned potential took the relaxation's first steps, and DFT finished it. No distortion of lower symmetry was looked for, except any that an order of spins or orbitals brings, so the crystal may be unstable against one.", "The hull is built from a list of measured and predicted phases of these elements, in the same method. Most of those were relaxed by a learned potential and then loosely by DFT, which in a few left the potential's cell as it was.", "In our tests the cohesive energies of 22 transition metals missed by 0.4 eV per atom on average, and a compound carries its elements' errors in proportion.", "The states at the Fermi level are averaged over about 0.1 eV.", "A label such as Ga1 counts that element's sites, in the structure's order.", "The formation energy is relative to hcp Y (ferromagnetic in r²SCAN, unlike the real metal; the moments lower that metal by about 40 meV per Y atom), α-Ga and fcc Al.", "Our list of phases has no other structure of this formula, so none was compared."], "structure": {"cell": {"a": 4.393, "c": 10.982}, "sites": [["Y", "2g", 0, 0, 0.3098], ["Ga", "2e", 0, 0.5, 0.5], ["Ga", "2h", 0.5, 0.5, 0.3111], ["Ga", "4i", 0, 0.5, 0.1263], ["Al", "1a", 0, 0, 0]], "relaxed_in": "r²SCAN", "before_relaxation": {"source": "a calculated one from the Alexandria database", "space_group": "P4/mmm", "cell": {"a": 4.411, "c": 11.204}, "sites": [["Y", "2g", 0, 0, 0.3115], ["Ga", "2e", 0, 0.5, 0.5], ["Ga", "2h", 0.5, 0.5, 0.3161], ["Ga", "4i", 0, 0.5, 0.128], ["Al", "1a", 0, 0, 0]]}}, "values": {"formation_energy_eV_per_atom": -0.351, "energy_above_hull_meV_per_atom": 81, "cohesive_energy_eV_per_atom": 3.49, "band_gap_eV": 0.0, "states_at_fermi_level_per_eV_per_atom": 0.35, "unenhanced_sommerfeld_coefficient_mJ_per_K2_per_mol_of_atoms": 0.82, "density_g_per_cm3": 5.98, "volume_Å3_per_atom": 19.26, "magnetic_order": "none", "dimensions_of_bonding": 3, "is_polar": false, "nearest_neighbours_Å": {"Ga–Al": 2.6, "Ga–Ga": 2.77, "Y–Ga": 2.98}, "neighbours": {"Y": "12 Ga (4 at 2.98, 4 at 3.03 and 4 at 3.11 Å)", "Ga1": "8 Ga (4 at 3.02 and 4 at 3.11 Å) and 4 Y at 3.03 Å [cuboctahedron]", "Ga2": "8 Ga (4 at 2.99 and 4 at 3.02 Å) and 4 Y at 3.11 Å [cuboctahedron]", "Ga3": "2 Al at 2.60 Å, 7 Ga (1 at 2.77, 2 at 2.99 and 4 at 3.11 Å) and 2 Y at 2.98 Å", "Al": "8 Ga at 2.60 Å [cube]"}, "shortest_distances_of_other_pairs_Å": {"Y–Al": 3.4}, "lowest_mixture_of_other_formulas": [{"formula": "YGa6", "space_group": "P4/nbm", "share_of_atoms": 0.509, "formation_energy_eV_per_atom": -0.345, "structure_is_from": "the Materials Project"}, {"formula": "Y3Ga8", "space_group": "C2/m", "share_of_atoms": 0.4, "formation_energy_eV_per_atom": -0.64, "structure_is_by_analogy": true}, {"formula": "Al", "share_of_atoms": 0.091}], "energy_above_that_mixture_meV_per_atom": 81}, "notes_on_the_results": {"notes": ["No lower state came from starting with parallel or opposed spins."]}, "run_times": {"relaxation_and_ground_state": ["The learned potential PET-MAD, first guess at the structure, which DFT may not use (11 atoms): 11 s on 4 vCPUs (AMD EPYC).", "r²SCAN single point, 6 runs (11 atoms): from 10 s (144 k-points, light settings) to 26 s (144 k-points, spin-polarised, light settings) on 4 vCPUs (AMD EPYC), summing to 1.7 min.", "r²SCAN single point, 3 runs (22 atoms, 72 k-points, spin-polarised, light settings): 12 to 22 s each on 16 vCPUs (AMD EPYC), summing to 48 s.", "r²SCAN relaxation, 2 runs (11 atoms): 10 s (196 k-points, 12 steps) and 10 s (384 k-points, 5 steps) on 16 vCPUs (AMD EPYC).", "r²SCAN single point with band energies (11 atoms, 200 k-points, bands at 121 k-points): 10 s on 16 vCPUs (AMD EPYC).", "Together these used 28 vCPU-minutes."]}}